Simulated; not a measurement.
{"formula": "Cu2ZnSnSeS3", "space_group": "P1", "property": "lattice thermal conductivity", "of": {"temperature_K": 600}, "method": {"name": "the phonons' Boltzmann equation with three-phonon, four-phonon and isotope scattering, and wave-like tunnelling between branches, on forces from r²SCAN", "program": "The DFT code, phono3py 4.13 and FourPhonon 1.3, with our own scripts for the force constants", "known_error": "In our tests near 300 K, some in PBEsol, crystals that were too anharmonic for this method or had imaginary modes came out at 0.3 to 4 times the measured value."}, "notes": ["Se and S are ordered here on sites with like surroundings, over which a real sample may mix them at random. The conductivity is the ordered model's. Scattering by disorder is left out, so the disordered alloy's may be several times lower, above all where it mixes unlike masses.", "An element's sites are numbered in the order in which the structure lists them.", "Wavevectors q are in the reciprocal axes of the conventional cell.", "The values leave out spin–orbit coupling.", "The remaining notes are on the crystal's structure and ground state.", "r²SCAN puts Cu's and Ag's filled d levels too high, so such a compound's gap is typically 0.6 to 1.1 eV too narrow, and can close."], "caution": "Some of these results are doubtful; see the notes after them.", "values": {"conductivity_W_per_m_K": null}, "structure": {"cell": {"a": 5.484, "b": 5.479, "c": 6.722, "alpha": 114.16, "beta": 114.22, "gamma": 89.84}, "sites": [["Cu", "1a", 0, 0, 0], ["Cu", "1a", 0.2061, 0.736, 0.4715], ["Zn", "1a", 0.4732, 0.5179, 0.9916], ["Sn", "1a", 0.7311, 0.2601, 0.4845], ["Se", "1a", 0.5979, 0.1151, 0.7468], ["S", "1a", 0.1143, 0.6496, 0.7428], ["S", "1a", 0.3364, 0.3847, 0.2277], ["S", "1a", 0.8604, 0.8702, 0.2272]], "relaxed_in": "r²SCAN", "starting_structure": "a calculated one from the Materials Project"}, "ground_state": {"method": "r²SCAN", "program": "dft", "energy_above_hull_meV_per_atom": 13, "magnetic_order": "none"}, "notes_on_the_results": {"notes": ["The conductivity isn't settled, since in displacements as large as thermal motion's at 600 K the cubic forces are 30.6% of the harmonic ones, and we trust force constants of the lattice at rest only up to 30%. Its phonons' widths are on average 6.4% of their frequencies. The fitted force constants give no imaginary phonon.", "The solution itself came to 3.43 W/(m K), as a mean over directions. That and the figures below may be far off, and count as no values. In our tests, crystals that were too anharmonic mostly came out at 0.4 to 0.9 times their measured conductivities, but CuI at 4 times. The force constants were fitted to the forces in 296 randomly displaced supercells, with Born charges found by perturbation theory with r²SCAN.", "By direction, the solution came to 3.53 W/(m K) along a, 3.26 along b and 3.49 along c, and its principal values are 3.24, 3.43 and 3.61. The lowest lies 13° from b.", "The heat capacity is 1.97 MJ/(m³ K). In displacements as large as classical thermal motion's, the cubic forces are 31% of the harmonic ones. The strongest bonds set that figure, which says little of a loosely held atom. Over all the modes, most of which carry little heat, the phonons' widths are on average 6.4% of their frequencies, and would be 3.1% without four-phonon scattering. Four-phonon collisions make 26% of the scattering of those that carry the heat.", "Half of the heat is carried by phonons below 31 cm⁻¹, and nine tenths below 62, in a spectrum that reaches 345 and whose widest gap runs from 228 to 252. Half is carried by free paths of over 91 nm, in modes that hold 0.33% of the heat capacity. Half is carried by phonons that are faster than 2.6 km/s, and half by those that live longer than 34 ps. These medians follow whichever modes still carry the heat, so more scattering can raise them.", "By frequency, 19% of the heat is carried below 20 cm⁻¹, and from there, in steps of 10 cm⁻¹, the shares are 23, 20, 16, 11, 3, 2 and 2%, with 4% above 90. By branch, counted from the lowest at each wavevector, the first 6 carry 38, 31, 24, 1, 1 and 1%, and the other 18 together 5%.", "These are the 8 modes with the largest shares of the heat on this mesh of 1,521 wavevectors, each with its number of equivalent wavevectors, its frequency, speed and lifetime, and their joint share: branch 3 at q = (1/13, 0, −1/13), ×2, 25 cm⁻¹, 4.8 km/s, 79 ps, 3.1%; branch 3 at q = (0, 1/13, 0), ×2, 25 cm⁻¹, 4.7 km/s, 80 ps, 3.1%; branch 1 at q = (1/13, 0, −1/13), ×2, 12 cm⁻¹, 2.8 km/s, 180 ps, 2.5%; branch 1 at q = (0, 1/13, 0), ×2, 12 cm⁻¹, 2.8 km/s, 170 ps, 2.3%; branch 3 at q = (1/13, 0, 4/117), ×2, 31 cm⁻¹, 4.7 km/s, 46 ps, 2.0%; branch 3 at q = (0, 0, 1/9), ×2, 30 cm⁻¹, 4.4 km/s, 58 ps, 2.0%; branch 2 at q = (1/13, 0, −1/13), ×2, 15 cm⁻¹, 2.9 km/s, 140 ps, 2.0%; branch 3 at q = (0, 1/13, −1/9), ×2, 31 cm⁻¹, 4.7 km/s, 46 ps, 2.0%. The modes nearest Γ also stand for the longer waves that the mesh misses, so their shares, and those of the lowest frequencies, depend on the mesh. The four-phonon rates are sampled at random, so the lifetime and share of a mode that is scattered mostly that way can be far off.", "It would be 36% higher without four-phonon scattering, the same with one isotope of each element, and the same by relaxation times, which treat every collision as resisting the flow. Tunnelling between modes gives 5% of it, or 0.18 W/(m K), which is left out of the shares of the heat above. Our own correction for the longest sound waves, which phono3py's mesh samples poorly, gives 16% of the conductivity. In grains of 100 nm, whose walls scatter every phonon, it is 1.88 W/(m K), or 55% as much. That includes 0.18 W/(m K) of tunnelling, which was calculated again with the walls' scattering added to the modes' widths. Of the heat in those grains, tunnelling aside, half is carried below 44 cm⁻¹ and nine tenths below 83, and the lowest three branches carry 86%. With tunnelling, the conductivity within such a grain is 1.92 W/(m K) along a, 1.81 along b and 1.89 along c. Tunnelling isn't calculated again for the mean values without four-phonon scattering and with one isotope of each element, but is held at 0.18 W/(m K).", "By the fitted force constants, the lowest optical mode at Γ is 71 cm⁻¹, with 62% of its kinetic energy on Cu (32% on Cu1 and 29% on Cu2) and 11% on Se; and the lowest mode of the waves that double the cell, at q = (1/2, 1/2, 0), is 56 cm⁻¹, with 28% of its kinetic energy on Sn, 23% on Cu (20% on Cu1), 22% on Se, 16% on Zn and 11% on S. A mode can be low because its atoms are heavy, so these shares needn't show which atom is held most loosely.", "At 600 K its phonons are strongly damped. Heat then also shifts their frequencies, which is left out, and can change the value by a third or more.", "A separate calculation of its harmonic spectrum, by frozen waves, found no imaginary mode at its own wavevectors."]}, "run_times": {"this_property": ["Drawing of randomly displaced supercells: 2 s on 4 vCPUs (AMD EPYC).", "r²SCAN single point, 300 runs: from 9 s (24 atoms, 32 k-points) to 59 s (40 atoms, 4×4×4 k-mesh) on 16 vCPUs, summing to 2.0 h.", "r²SCAN DFPT permittivity and Born charges with their ground state (8 atoms, 294 k-points, further k-points of its own for the field's response): 3.7 min on 16 vCPUs (AMD EPYC).", "phono3py and FourPhonon, phonon Boltzmann transport with three-phonon scattering and randomly sampled four-phonon processes, after a fit of force constants to given forces (8 atoms, 1,521 three-phonon q-points): 15 min on 16 vCPUs (AMD EPYC).", "Together these used 38 vCPU-hours."]}}